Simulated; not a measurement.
{"formula": "YMgAlS4", "space_group": "Imma", "property": "refractive index and optical absorption", "method": {"name": "r²SCAN by independent particles, moved to HSE06's gap, without excitons, local fields, phonons or spin–orbit coupling", "program": "dft", "known_error": "In our tests on 54 crystals with direct gaps over 1.2 eV, it missed the refractive index measured below the gap by 3% on average, while Abbe numbers were about a quarter too high, and absorption near the edge was often only half the measured."}, "notes": ["The onsets share the error of HSE06's gap. In our tests on 150 semiconductors to which it gave 1 to 4 eV, HSE06 missed the measured gap by 0.3 eV on average, and was up to about 1 eV too narrow in ionic ones.", "The remaining notes are on the crystal's structure and ground state.", "The gap in r²SCAN is typically 20 to 30% too narrow, by our tests."], "values": {"refractive_index_at_long_wavelengths": 2.28, "electronic_permittivity": 5.22, "refractive_index_at_589_nm": 2.4, "refractive_index_at_589_nm_by_polarisation": {"along a": 2.4, "along b": 2.41, "along c": 2.39}, "birefringence_at_long_wavelengths": 0.018, "birefringence_at_589_nm": 0.017, "abbe_number": null, "onset_of_direct_absorption_at_1_per_μm_eV": 3.16, "onset_above_band_gap_eV": 1.01, "onset_of_direct_absorption_at_10_per_μm_eV": 4.15, "direct_absorption_at_589_nm_per_μm": 0, "efficiency_of_an_ideal_solar_cell_0.5_μm_thick_by_direct_absorption_percent": 7.7}, "structure": {"cell": {"a": 7.511, "b": 7.547, "c": 10.607}, "sites": [["Y", "4a", 0, 0, 0], ["Mg", "4c", 0.25, 0.25, 0.25], ["Al", "4e", 0, 0.25, 0.6297], ["S", "8h", 0, 0.0063, 0.2549], ["S", "8i", 0.2427, 0.25, 0.4975]], "relaxed_in": "r²SCAN", "starting_structure": "a calculated one from the Alexandria database"}, "ground_state": {"method": "r²SCAN", "program": "dft", "energy_above_hull_meV_per_atom": 63, "magnetic_order": "none"}, "notes_on_the_results": {"notes": ["Every transition is moved up by 0.51 eV, which makes the least direct gap 2.14 eV, as in HSE06. That is also its band gap.", "The transition across r²SCAN's least direct gap, at Γ, is weak: its Kane energy 2|p|²/m is 0.11 eV, as a mean over polarisations (0.00 along a, 0.00 along b and 0.34 along c). The first transition at that point whose mean Kane energy is 1 eV or more lies 2.18 eV higher.", "Direct absorption that is under 1 per μm, but can still matter in a thick piece, begins at the least direct gap of 2.14 eV.", "Some polarisation reaches 1 per μm at 2.43 eV, and at 3.59 eV all of them do, a spread of 1.16 eV. By axis, it is first reached at 2.43 eV along a, 3.08 eV along b and 3.59 eV along c.", "Up to 9 eV, the mean ε₂, smoothed by 0.1 eV, has peaks of 5.9 at 5.0 eV and 8.0 at 7.7 eV.", "The mean index rises by 0.0818 from 656 to 486 nm, for an Abbe number of 17.1, which doesn't count, since the crystal absorbs at or near those wavelengths.", "Sunlight (AM1.5G) offers 11.6 mA/cm² above the band gap of 2.14 eV, of which a film 500 nm thick on a mirror, with no reflection at its front, absorbs 4.6. With only the radiative loss of a perfect absorber with that gap, a film's efficiency would be 7.7%."]}, "run_times": {"this_property": ["HSE06 single point with band energies (14 atoms, 3×3×3 k-mesh, bands at 4 k-points): 13 s on 16 vCPUs (AMD EPYC).", "r²SCAN single point with independent-particle optics (14 atoms, 72 k-points, 36-point k-mesh for the optics, 115 bands, k·p interpolation between the k-points): 57 s on 4 vCPUs (AMD EPYC).", "r²SCAN single point with independent-particle optics (14 atoms, 72 k-points, 1 k-point for the optics, 34 empty bands): 14 s on 4 vCPUs (AMD EPYC).", "Together these used 8.2 vCPU-minutes."]}}